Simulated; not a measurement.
{"formula": "CaIn2O4", "space_group": "Pnma", "property": "electronic permittivity and Born charges", "method": {"name": "HSE06 perturbation theory, with the ions held, on the structure from r²SCAN", "program": "dft", "known_error": "In our tests of HSE06 on 19 crystals without moments, the electronic permittivity was typically 2% from the measured one, and at worst 35% too low."}, "notes": ["The indices and the reflectance, at normal incidence, hold well below the gap and above the vibrations, and the polarisability is by Clausius and Mossotti's relation. A single permittivity is a mean over directions, and the single index and the reflectance follow from the mean electronic permittivity. The principal indices are listed lowest first, and the birefringence is their spread.", "Tensors have x along a and y in the plane of a and b, and a Born tensor is that of the atom at its site's listed position, with a row for each direction of the field. An element's sites are numbered in the structure's order.", "The structure's stability wasn't tested in HSE06.", "The remaining notes are on the crystal's structure and ground state.", "The gap in r²SCAN is typically 20 to 30% too narrow, by our tests."], "structure": {"cell": {"a": 9.659, "b": 3.22, "c": 11.322}, "sites": [["Ca", "4c", 0.2446, 0.25, 0.1522], ["In", "4c", 0.0692, 0.25, 0.3867], ["In", "4c", 0.0837, 0.25, 0.8943], ["O", "4c", 0.0874, 0.25, 0.5747], ["O", "4c", 0.2935, 0.25, 0.8226], ["O", "4c", 0.3742, 0.25, 0.5267], ["O", "4c", 0.4738, 0.25, 0.2827]], "relaxed_in": "r²SCAN", "starting_structure": "a calculated one from the Open Quantum Materials Database"}, "values": {"electronic_permittivity": 3.96, "refractive_index": 1.99, "principal_refractive_indices": [1.966, 1.988, 2.013], "birefringence": 0.047, "reflectance_below_the_gap": 0.11, "electronic_polarisability_Å3_per_formula_unit": 10.4, "electronic_permittivity_tensor": [[3.87, 0, 0], [0, 4.05, 0], [0, 0, 3.95]], "born_charges_e": [{"site": "Ca", "mean": 2.49, "tensor": [[2.59, 0, -0.01], [0, 2.41, 0], [0.06, 0, 2.47]]}, {"site": "In1", "mean": 3.28, "tensor": [[3.03, 0, -0.1], [0, 3.45, 0], [-0.01, 0, 3.36]]}, {"site": "In2", "mean": 3.26, "tensor": [[3.14, 0, -0.28], [0, 3.49, 0], [-0.14, 0, 3.15]]}, {"site": "O1", "mean": -2.21, "tensor": [[-2.13, 0, -0.09], [0, -2.36, 0], [0, 0, -2.13]]}, {"site": "O2", "mean": -2.32, "tensor": [[-2.56, 0, -0.1], [0, -2.42, 0], [-0.07, 0, -1.97]]}, {"site": "O3", "mean": -2.26, "tensor": [[-2.1, 0, 0.06], [0, -2.42, 0], [0.02, 0, -2.26]]}, {"site": "O4", "mean": -2.24, "tensor": [[-1.97, 0, 0.3], [0, -2.15, 0], [0.33, 0, -2.61]]}]}, "ground_state": {"method": "r²SCAN", "program": "dft", "energy_above_hull_meV_per_atom": 0, "magnetic_order": "none"}, "run_times": {"this_property": ["HSE06 single point (28 atoms, 12 k-points): 32 s on 16 vCPUs (Intel Xeon).", "HSE06 DFPT permittivity and Born charges with their ground state (28 atoms, 12 k-points, further k-points of its own for the field's response): 3.5 min on 16 vCPUs (Intel Xeon).", "Together these used 64 vCPU-minutes."]}}